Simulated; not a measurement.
{"title": "Diffusion of Y through TaC, by Ta vacancies", "series": ["Guests in TaC, on the Ta site", "Y in conducting carbides, on a metal's site"], "method": "Plane-wave PAW DFT in our DFT code, in a neutral periodic cell of the ideal crystal, of fixed size, at 0 K, with no zero-point energy or spin–orbit coupling. The learned potential PET-OMat-S 1.0 proposed starting structures, and gives none of the values. r²SCAN relaxed them with quicker settings: a 2×2×2 k-mesh, a smearing of 0.2 eV, coarser grids, larger cores for a host's late metals, and plane waves that fade out around 390 eV. r²SCAN's energies are single points at those structures, on a 5×5×5 mesh (interpolated from a coarser one) with that cutoff at 390 eV and a search for lower electronic and magnetic states, and are extrapolated from a smearing of 0.1 eV to none. PBEsol, RPBE and optB86b-vdW gave single points on the coarse mesh, with spin only where r²SCAN has moments and with those structures stretched to each one's own lattice, and take r²SCAN's correction for the mesh. Tantalum has 13 valence electrons.", "search": "The potential found 13 forms and tried 84 paths between them. r²SCAN then made 28 relaxations, screened the saddles that could matter by single points, and made 18 climbing-image elastic bands, from bent starts. No saddle's vibrations were calculated. The search allows one vacancy, within 5.7 Å of the guest, and at most one host atom on a wrong site, so it leaves out clusters of vacancies. This is diffusion through the perfect lattice, while in a real film grain boundaries are often much faster.", "definitions": "The migration barrier is the highest saddle of the lowest path found on which the guest can travel without end, over the defect's lowest form. The pair has to travel as a whole, so the vacancy must also get round the guest, or leave it and come back. A binding energy is positive where the two attract. The activation energies are the highest saddle over the lone guest on its site, with and without the cost of making the vacancy, and hold at low temperature while few guests are paired. But where a vacancy costs less than the binding energy, most guests on these sites are paired in equilibrium, so the one with equilibrium vacancies counts from the pair, and equals the migration barrier. Clusters aren't allowed for. A guest that prefers another sort of site has to pay that difference too. A removed host atom goes to a reservoir at either of two limits. Each is where the host meets that pure element (body-centred cubic Ta; diamond) or, if that comes first, where the other element's vacancies cost nothing. Each method has its own limits, which are named as in r²SCAN. These are outer bounds, which ignore antisites, the host's other compounds and any that the guest would form. A relaxation volume is by how much the defect would swell a free crystal, and directions are on the conventional cell's three axes.", "known_errors": "Against measurements, the main method's activation energies with equilibrium vacancies, taken at a pure element's chemical potential or midway between the two and not at these records' narrower limits, were 51% off on average (2.25 eV, and at worst 101% too high, for Mo in MoSi₂) for 10 cases in TiC, ZrC, NbC, NiAl, MoSi₂, TiSi₂, CoSi₂ and TiN, and 9 were too high. That misses our mark for the values. The other functionals erred alike. The cell's size and the search's limits explain a part. The rest, which wasn't tested, is probably that real samples are off stoichiometry, and diffuse by clusters of defects or along boundaries. So diffusion in a real film may be many decades faster. The barrier wasn't checked apart from the other terms. In tests, a final mesh 1.6 times as dense moved 9 barriers by 0.01 eV on average (0.4% of their size, and 0.03 eV at most), and 21 vacancies' formation energies by 0.03 eV on average (1.4% of their size, and 0.13 eV at most). Cells of twice the size moved 14 barriers by 0.09 eV on average (3.0% of their size, and 0.39 eV at most), and 12 vacancies' formation energies by 0.07 eV on average (2.3% of their size, and 0.29 eV at most). VASP in our DFT code's place moved 7 barriers by 0.01 eV on average (0.3% of their size, and 0.02 eV at most), and 4 vacancies' formation energies by 0.01 eV on average (0.3% of their size, and 0.02 eV at most). The search can miss a lower path or form. Of 53 routes that a test searched again, twice as hard and with other potentials, 4 ended with a saddle or a resting form over 0.1 eV lower, and 2 with one that much higher, by up to 23% of the barrier. Binding energies are less sure in proportion. The denser mesh moved 7 of them by 0.03 eV on average (9% of their size, and 0.06 eV at most), and the larger cells moved 10 by 0.04 eV (10%, and 0.14 eV at most).", "host": {"name": "TaC", "structure": "rock salt", "space_group": "Fm-3m (225)", "r²SCAN lattice constants, Å": [4.462, 4.462, 4.462], "r²SCAN bulk modulus, GPa": 336, "supercell": "128 sites, at least 12.62 Å from their images", "formation energy, eV per atom": {"r²SCAN": -0.74, "PBEsol": -0.68, "RPBE": -0.65, "optB86b-vdW": -0.7}, "r²SCAN mean Bader charges, e": {"Ta": 2.01, "C": -2.01}, "r²SCAN chemical potentials, in eV from the pure elements'": {"Ta-rich (where C vacancies cost nothing)": {"Ta": -0.85, "C": -0.63}, "C-rich": {"Ta": -1.48, "C": 0.0}}}, "values": {"migration barrier, eV": {"r²SCAN": 5.32, "PBEsol": 5.63, "RPBE": 5.18, "optB86b-vdW": 5.45}, "vacancy's formation energy, eV": {"against pure Ta": {"r²SCAN": 3.47, "PBEsol": 4.17, "RPBE": 3.37, "optB86b-vdW": 3.87}, "Ta-rich (where C vacancies cost nothing)": {"r²SCAN": 2.62, "PBEsol": 3.23, "RPBE": 2.48, "optB86b-vdW": 3.07}, "C-rich": {"r²SCAN": 1.99, "PBEsol": 2.81, "RPBE": 2.07, "optB86b-vdW": 2.47}}, "activation energy with equilibrium vacancies, eV": {"Ta-rich (where C vacancies cost nothing)": {"r²SCAN": 8.0, "PBEsol": 8.93, "RPBE": 7.72, "optB86b-vdW": 8.57}, "C-rich": {"r²SCAN": 7.37, "PBEsol": 8.5, "RPBE": 7.31, "optB86b-vdW": 7.98}}, "binding energy of the lowest pair, eV": {"r²SCAN": -0.05, "PBEsol": -0.06, "RPBE": -0.06, "optB86b-vdW": -0.06}, "activation energy at a fixed concentration of vacancies, eV": {"r²SCAN": 5.37, "PBEsol": 5.69, "RPBE": 5.24, "optB86b-vdW": 5.5}, "r²SCAN binding energy of a pair 5.46 Å apart, eV": -0.05, "the path's highest hop that moves the guest": {"in which": "the guest moves 3.02 Å", "its top over the lowest pair, eV": {"r²SCAN": 4.76, "PBEsol": 4.92, "RPBE": 4.61, "optB86b-vdW": 4.82}}, "directions": "That barrier is for travel in all three dimensions.", "agreement": "r²SCAN, PBEsol, RPBE and optB86b-vdW put the migration barrier from 5.18 to 5.63 eV, a spread of 8% of r²SCAN's value."}, "rates": {"about": "Each is log₁₀ of a rate in s⁻¹, as ν exp(−E/kT) with that functional's energy. ν is 3.9 THz, the frequency in a sine-shaped well of the limiting hop's r²SCAN height, length and mass. That leaves out the entropy and the number of equivalent hops, which can add two or more decades, and an error of 0.1 eV is 0.75 decades at 400 °C.", "one pair's passages over the highest saddle": {"100 °C": {"r²SCAN": -59.3, "PBEsol": -63.5, "RPBE": -57.4, "optB86b-vdW": -61.0}, "400 °C": {"r²SCAN": -27.2, "PBEsol": -29.6, "RPBE": -26.2, "optB86b-vdW": -28.2}, "800 °C": {"r²SCAN": -12.4, "PBEsol": -13.9, "RPBE": -11.8, "optB86b-vdW": -13.0}}}, "the lowest form, in r²SCAN": {"form": "The guest is on a site of Ta, 0.01 Å from its centre. Empty site: Ta (5.5 Å from the guest).", "guest's nearest atoms' distances, Å": {"C": [2.33, 2.33, 2.33, 2.34, 2.34, 2.34]}, "guest's Bader charge, e": 1.73, "guest's Bader volume, Å³": 11.1, "guest's moment, μB": 0.0, "relaxation volume, Å³": 4.6, "atoms around the guest (x y z from it, Å)": "C 0.00 0.00 2.33; C 0.00 2.33 -0.01; C 2.33 0.00 -0.01; C -2.33 0.00 -0.01; C 0.00 -2.34 -0.01; C -0.01 -0.01 -2.34; Ta 0.00 -2.24 2.25; Ta -2.24 0.00 2.25; Ta -2.25 2.24 -0.01; Ta 2.24 -2.25 -0.01; Ta 2.25 2.25 -0.06; Ta 0.00 2.25 -2.26; Ta -2.25 -2.25 -0.01; Ta 2.25 0.00 -2.26; Ta 0.00 -2.25 -2.26; Ta -2.25 0.00 -2.26; Ta 0.05 2.23 2.29; Ta 2.23 0.05 2.29"}, "the highest saddle, in r²SCAN": {"on a hop in which": "an atom of Ta moves 2.99 Å", "that atom's nearest atoms' distances, Å": {"C": [1.98, 1.98, 2.19, 2.2]}, "guest's nearest atoms' distances, Å": {"C": [2.29, 2.33, 2.34, 2.38, 2.38, 2.39]}, "guest's Bader charge, e": 1.76, "guest's Bader volume, Å³": 11.3, "guest's moment, μB": 0.0, "relaxation volume, Å³": 13.4, "atoms around the guest (x y z from it, Å)": "C 2.29 0.00 -0.20; C -0.08 2.33 -0.14; C -0.06 -2.33 -0.08; C -2.37 -0.01 -0.08; C -0.07 -0.02 -2.38; C 0.03 0.10 2.39; Ta 2.18 -2.25 -0.07; Ta 2.23 2.20 -0.17; Ta -0.22 2.42 1.99; Ta -2.28 -0.01 2.19; Ta 0.01 -2.31 2.17; Ta -2.29 -2.24 -0.08; Ta -0.05 2.21 -2.33; Ta 2.17 -0.01 -2.38; Ta -0.08 -2.25 -2.32; Ta -2.36 2.22 -0.14; Ta -2.31 -0.02 -2.33"}, "path": {"about": "Energies here are r²SCAN's with the quicker settings, over form A, which is the lowest with the final ones. These hops can be repeated without end, and each round advances the guest by 1.58 Å along [1 -1 0] on average.", "forms": {"A": {"energy, eV": 0.0, "form": "The guest is on a site of Ta, 0.01 Å from its centre. Empty site: Ta (5.5 Å from the guest)."}, "B": {"energy, eV": 0.28, "form": "The guest is on a site of Ta, 0.07 Å from its centre. Empty site: Ta (3.1 Å from the guest)."}}, "hops": [{"from": "A", "to": "B", "in which": "an atom of Ta moves 2.99 Å", "top, eV": 5.08}, {"from": "B", "to": "B", "in which": "the guest moves 3.02 Å", "top, eV": 4.55}, {"from": "B", "to": "A", "in which": "an atom of Ta moves 2.99 Å", "top, eV": 5.08}]}, "run_times": ["r²SCAN relaxation of the perfect supercell, in our DFT code (128 atoms): 65 s on 16 vCPUs (AMD EPYC).", "r²SCAN single points at the full cutoff, on the fine mesh with a search for lower electronic states, and on the coarse mesh, in our DFT code, 2 runs (127 to 128 atoms): 639 to 924 s each on 16 vCPUs (AMD EPYC).", "single points in PBEsol, RPBE, optB86b-vdW, in our DFT code, 2 runs (127 to 128 atoms): 100 to 162 s each on 8 vCPUs (AMD EPYC).", "relaxations of a reference crystal or molecule in each functional, in our DFT code, 8 runs (1 to 8 atoms): 4 to 22 s each on 8 vCPUs (AMD EPYC, Intel Xeon).", "a search for forms and paths with the learned potential PET-OMat-S 1.0, which only proposes structures (127 atoms): 1,004 s on 8 vCPUs (AMD EPYC).", "a stretch of the search for the lowest path, which is many r²SCAN relaxations and elastic bands, in our DFT code (127 atoms): 433 s on one H100.", "r²SCAN single points at the full cutoff, on the fine mesh with a search for lower electronic states, and on the coarse mesh, in our DFT code, 4 runs (127 to 128 atoms): 29 to 31 s each on one H100.", "single points in PBEsol, RPBE, optB86b-vdW, in our DFT code, 2 runs (127 to 128 atoms): 10 to 22 s each on one H100.", "a search for single sites' forms with the learned potential PET-OMat-S 1.0, which only proposes structures, 2 runs (127 to 128 atoms): 104 to 352 s each on 4 vCPUs (AMD EPYC, Intel Xeon).", "r²SCAN relaxations of one site, in our DFT code, 2 runs (127 to 128 atoms): 109 to 320 s each on 8 vCPUs (AMD EPYC, Intel Xeon 6975P-C)."]}